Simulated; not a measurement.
{"material": "amorphous Zn₆₃In₁₆Si₁₁Sn₁₀ oxide", "family": "amorphous oxide semiconductors", "design": {"base": "Zn", "second": "In", "second_percent": 16, "third": "Si", "third_percent": 11, "fourth": "Sn", "fourth_percent": 10}, "nominal_atomic_percent": {"In": 6.99, "O": 56.33, "Si": 4.8, "Sn": 4.37, "Zn": 27.51}, "method": "One cell of this glass, which learned potentials quenched from the melt and DFT then relaxed. One cell's values scatter about the glass's. Springs kept the hot anions from pairing. So fast a quench leaves more disorder than a real glass has, and the composition may really crystallise or unmix. VASP then calculated the cells in r²SCAN+rVV10 at one k-point, without spin. A cell counts as relaxed if no force is over 0.15 eV/Å. A learned potential proposes how the ions follow a strain or a field, and directions in which it slides are pinned. That can leave one cell's modulus a fifth too high. The moduli are Voigt's averages, an upper bound. Neighbours are counted within 1.32 times the cation's usual distance to its three nearest anions, and their means are over the cations. The mean bond length averages each kind of bond's median. The formation energy is from the elements' crystals and molecules, whose runs had their own cutoff and k-meshes, with no correction. The electrons' responses are plain r²SCAN's. ε∞ is from our DFT code, by perturbation theory on a 3×3×3 mesh, with the cells as VASP had relaxed them. The ions' part of κ is VASP's, with Born charges from a finite field at one k-point. The spectrum is VASP's, of independent electrons on a 3×3×3 mesh, with the empty bands raised by HSE06's shift. Tauc's line is fitted where α is 30,000 to 200,000 per cm, and no gap is given where it ends well below the cells' lowest transitions. The index is at 633 nm, from our DFT code's ε∞, with that spectrum's dispersion.", "check_against_measurements": {"summary": "Against measurements on dense films and bulk glasses of oxides and oxynitrides, this method's mean error, and its root-mean-square error in a change, were: density 1% low and 5% (45 cases); Young's modulus 18% low and 21% (29 cases); index 1% high and 3% (34 cases); dielectric constant κ 3% low and 37% (76 cases); Tauc gap 13% low and 23% (31 cases, and 1 with no value). Over amorphous materials of all sorts, they were 1% high and 2% for 50 bond lengths, and 1% high and 13% for 53 coordination numbers. No formation energy or thermal conductivity was compared. Those cases had ε∞ from VASP's finite field at one k-point, so the index and κ with our DFT code's ε∞ haven't been compared with measurements.", "properties": {"density": {"bar": "met", "least_change_taken_as_resolved": "12%"}, "Young's modulus": {"bar": "missed, with an error in a change of 21% (23% among films), against a bar of 11% and 64% for predicting no change", "least_change_taken_as_resolved": "26%"}, "refractive index": {"bar": "missed, with an error in a change of 4.1% among films, against a bar of 3.5% and 19% for predicting no change", "least_change_taken_as_resolved": "7%"}, "dielectric constant κ": {"bar": "missed, with an error in a change of 37% (45% among films), against a bar of 15% and 90% for predicting no change", "least_change_taken_as_resolved": "57%"}, "mean bond length": {"bar": "missed, with an error in a change of 2.7% among films, against a bar of 2% and 22% for predicting no change", "least_change_taken_as_resolved": "4%"}, "mean coordination number": {"bar": "missed, with an error in a change of 13% (15% among films), against a bar of 10% and 69% for predicting no change", "least_change_taken_as_resolved": "17%"}}}, "atoms_in_the_cell": {"In": 6, "O": 57, "Si": 5, "Sn": 5, "Zn": 28}, "density_g_per_cm3": 5.745, "youngs_modulus_gpa": 111.98, "mean_coordination": 4.75, "mean_bond_length_angstrom": 2.007, "formation_energy_ev_per_atom": -1.846, "static_dielectric_constant": 12.787, "refractive_index": 2.043, "bulk_modulus_gpa": 125.615, "shear_modulus_gpa": 41.431, "electronic_dielectric_constant": 3.997, "hse06_gap_between_levels_at_gamma_ev": 2.516, "failures": [], "structure_from_the_learned_potential": {"cubic_cell_side_angstrom": 10.654, "positions_angstrom": {"In": [[4.981, 8.24, 1.206], [2.779, 1.167, 8.527], [4.459, 0.165, 3.659], [2.598, 8.103, 8.739], [1.384, 1.084, 3.984], [3.745, 3.222, 4.623]], "O": [[6.075, 3.264, 7.616], [8.096, 4.384, 9.681], [6.582, 7.03, 6.795], [1.354, 8.931, 10.36], [8.555, 9.061, 5.361], [5.763, 3.646, 3.806], [7.071, 1.725, 9.716], [2.47, 6.067, 9.706], [5.414, 9.581, 5.199], [0.12, 2.468, 2.91], [3.893, 7.081, 4.655], [9.389, 0.319, 10.354], [3.342, 0.621, 10.466], [3.196, 9.895, 7.65], [3.86, 7.266, 7.198], [3.086, 1.908, 2.886], [7.829, 6.633, 0.458], [6.404, 9.683, 0.265], [4.977, 1.648, 5.342], [6.983, 6.352, 3.838], [9.604, 6.722, 5.646], [5.831, 5.794, 9.499], [9.379, 4.674, 3.133], [0.954, 10.432, 2.343], [10.28, 3.863, 6.04], [9.028, 8.404, 8.927], [4.375, 8.336, 9.839], [10.39, 5.446, 8.49], [0.068, 5.895, 0.429], [2.642, 10.167, 4.764], [6.565, 9.47, 8.123], [4.825, 3.131, 10.037], [5.565, 1.146, 2.1], [4.358, 4.837, 6.055], [9.431, 7.629, 3.142], [8.453, 2.584, 1.549], [3.557, 9.394, 2.244], [8.336, 2.408, 4.103], [0.827, 0.479, 7.905], [9.355, 2.472, 8.136], [1.952, 2.438, 5.566], [2.606, 3.847, 0.543], [0.052, 3.044, 0.073], [7.466, 1.032, 6.152], [2.328, 4.497, 3.577], [8.618, 10.563, 2.848], [10.483, 0.787, 5.463], [6.44, 4.5, 1.153], [0.473, 8.761, 4.82], [4.961, 1.103, 8.339], [1.907, 5.89, 6.055], [4.408, 6.23, 1.632], [6.328, 8.661, 2.755], [7.632, 4.444, 6.13], [0.829, 8.321, 7.65], [1.516, 7.141, 2.445], [1.766, 3.064, 8.33]], "Si": [[9.707, 8.041, 4.694], [7.045, 5.302, 10.529], [9.268, 3.067, 2.89], [5.792, 2.402, 8.963], [3.488, 6.208, 5.999]], "Sn": [[1.121, 4.446, 9.787], [8.685, 0.38, 4.755], [0.351, 2.253, 6.99], [8.929, 2.416, 10.109], [6.669, 2.797, 5.538]], "Zn": [[5.609, 7.637, 8.434], [1.644, 3.348, 2.063], [3.753, 9.024, 6.014], [8.983, 4.327, 7.589], [7.711, 7.387, 2.281], [6.523, 2.773, 2.045], [10.444, 6.124, 2.335], [1.103, 4.399, 5.06], [10.623, 9.628, 9.059], [5.015, 10.239, 9.653], [8.441, 5.429, 4.721], [9.446, 6.706, 9.825], [6.058, 7.784, 4.769], [3.937, 2.118, 0.917], [7.825, 9.885, 9.642], [9.983, 0.094, 1.483], [3.074, 6.216, 3.058], [4.122, 5.076, 10.519], [2.281, 10.161, 0.929], [7.995, 8.304, 7.227], [1.19, 9.798, 6.39], [0.366, 6.568, 7.03], [6.048, 5.209, 7.228], [1.822, 8.844, 3.361], [1.562, 7.171, 0.518], [5.828, 0.057, 6.778], [6.927, 10.398, 1.95], [5.751, 5.355, 2.805]]}}, "structure_relaxed_by_dft": {"cubic_cell_side_angstrom": 10.638, "positions_angstrom": {"In": [[4.976, 8.219, 1.203], [2.766, 1.173, 8.504], [4.455, 0.152, 3.649], [2.586, 8.09, 8.727], [1.378, 1.071, 3.981], [3.732, 3.214, 4.61]], "O": [[6.059, 3.263, 7.612], [8.086, 4.363, 9.664], [6.574, 7.025, 6.779], [1.344, 8.911, 10.349], [8.541, 9.042, 5.356], [5.742, 3.644, 3.798], [7.062, 1.698, 9.693], [2.477, 6.065, 9.685], [5.419, 9.575, 5.189], [0.113, 2.444, 2.907], [3.899, 7.075, 4.65], [9.378, 0.315, 10.335], [3.325, 0.631, 10.444], [3.161, 9.884, 7.62], [3.853, 7.245, 7.197], [3.081, 1.898, 2.876], [7.828, 6.631, 0.451], [6.396, 9.652, 0.266], [4.968, 1.641, 5.33], [6.993, 6.346, 3.833], [9.598, 6.706, 5.625], [5.836, 5.795, 9.475], [9.372, 4.66, 3.123], [0.955, 10.41, 2.344], [10.248, 3.855, 6.013], [9.007, 8.402, 8.911], [4.354, 8.335, 9.83], [10.369, 5.437, 8.477], [0.078, 5.883, 0.43], [2.648, 10.154, 4.756], [6.545, 9.461, 8.11], [4.835, 3.132, 10.043], [5.56, 1.137, 2.104], [4.347, 4.818, 6.046], [9.433, 7.634, 3.123], [8.438, 2.574, 1.535], [3.554, 9.369, 2.238], [8.307, 2.403, 4.093], [0.811, 0.485, 7.907], [9.335, 2.465, 8.12], [1.946, 2.428, 5.561], [2.603, 3.846, 0.536], [0.061, 3.032, 0.072], [7.454, 1.039, 6.159], [2.317, 4.476, 3.557], [8.611, 10.543, 2.848], [10.458, 0.785, 5.457], [6.44, 4.499, 1.157], [0.482, 8.754, 4.821], [4.936, 1.106, 8.33], [1.897, 5.883, 6.024], [4.407, 6.216, 1.626], [6.314, 8.649, 2.756], [7.613, 4.441, 6.126], [0.823, 8.306, 7.642], [1.517, 7.122, 2.46], [1.759, 3.068, 8.312]], "Si": [[9.7, 8.033, 4.681], [7.044, 5.296, 10.511], [9.247, 3.053, 2.882], [5.783, 2.396, 8.955], [3.482, 6.194, 5.991]], "Sn": [[1.123, 4.448, 9.77], [8.661, 0.377, 4.756], [0.342, 2.253, 6.972], [8.92, 2.404, 10.091], [6.649, 2.801, 5.538]], "Zn": [[5.606, 7.644, 8.432], [1.62, 3.331, 2.04], [3.763, 8.998, 6.001], [8.954, 4.327, 7.584], [7.712, 7.389, 2.274], [6.508, 2.77, 2.048], [10.434, 6.104, 2.338], [1.082, 4.396, 5.027], [10.6, 9.626, 9.052], [5.001, 10.235, 9.657], [8.439, 5.406, 4.719], [9.451, 6.716, 9.809], [6.072, 7.78, 4.762], [3.928, 2.118, 0.928], [7.804, 9.89, 9.614], [9.971, 0.094, 1.483], [3.075, 6.193, 3.056], [4.122, 5.07, 10.506], [2.275, 10.146, 0.925], [7.989, 8.286, 7.215], [1.202, 9.789, 6.396], [0.364, 6.556, 7.016], [6.037, 5.21, 7.233], [1.832, 8.822, 3.361], [1.574, 7.159, 0.537], [5.808, 0.074, 6.77], [6.93, 10.381, 1.941], [5.752, 5.356, 2.811]]}}, "run_times": ["r²SCAN response to a field in our DFT code, 3 runs (101 to 103 atoms): 26 to 29 s each on one H100."]}